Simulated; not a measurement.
{"formula": "Ba5Ru2O9Br2", "space_group": "P6_3/mmc", "property": "refractive index and optical absorption", "method": {"name": "r²SCAN by independent particles, moved to HSE06's gap, without excitons, local fields, phonons or spin–orbit coupling", "program": "dft", "known_error": "We have no test on magnets, and in our tests on 54 other crystals with direct gaps over 1.2 eV, it missed the refractive index measured below the gap by 3% on average."}, "notes": ["In a magnet one shift for all transitions is crude, and those within an ion's own shell, which colour many such crystals, are missing.", "The onsets share the error of HSE06's gap. In our one test on a magnet of a 4d or 5d metal HSE06's gap was about 2 eV wider than the measured one, and in 44 magnetic insulators of 3d metals it missed by 0.7 eV on average.", "The remaining notes are on the crystal's structure and ground state.", "r²SCAN can choose the wrong magnetic order, or give one to a crystal that really has none."], "caution": "Some of these results are doubtful; see the notes after them.", "structure": {"cell": {"a": 5.847, "c": 25.781}, "sites": [["Ba", "2c", "1/3", "2/3", 0.25], ["Ba", "4f", "1/3", "2/3", 0.0873], ["Ba", "4f", "1/3", "2/3", 0.6735], ["Ru", "4e", 0, 0, 0.1955], ["O", "6h", 0.8493, 0.6986, 0.25], ["O", "12k", 0.1598, 0.3196, 0.1588], ["Br", "4f", "1/3", "2/3", 0.546]], "relaxed_in": "r²SCAN", "starting_structure": "a calculated one from the Materials Project"}, "values": {"refractive_index_at_long_wavelengths": 1.99, "electronic_permittivity": 3.96, "refractive_index_at_589_nm": 2.08, "refractive_index_at_589_nm_by_polarisation": {"across c": 2.07, "along c": 2.08}, "birefringence_at_long_wavelengths": 0.015, "birefringence_at_589_nm": 0.018, "abbe_number": 12, "onset_of_direct_absorption_at_1_per_μm_eV": 2.9, "onset_above_band_gap_eV": 0.07, "onset_of_direct_absorption_at_10_per_μm_eV": 3.07, "direct_absorption_at_589_nm_per_μm": 0, "efficiency_of_an_ideal_solar_cell_0.5_μm_thick_by_direct_absorption_percent": 4.7}, "ground_state": {"method": "r²SCAN", "program": "dft", "energy_above_hull_meV_per_atom": 0, "magnetic_order": "antiferromagnetic"}, "notes_on_the_results": {"notes": ["Every transition is moved up by 1.29 eV, which makes the least direct gap 2.85 eV, as in HSE06. That is also its band gap, to within 0.02 eV.", "The transition across r²SCAN's least direct gap is forbidden or nearly so: its Kane energy 2|p|²/m is under 0.01 eV. The first transition at that point whose mean Kane energy is 1 eV or more lies 1.39 eV higher.", "The polarisations' onsets lie close together: their spread, from where one reaches 1 per μm to where all do, is 0.03 eV.", "Up to 10 eV, the mean ε₂, smoothed by 0.1 eV, has 5 peaks, of which the lowest in energy and the most prominent are 1.9 at 3.2 eV, 2.7 at 4.3 eV, 4.5 at 7.7 eV and 5.8 at 8.5 eV.", "Sunlight (AM1.5G) offers 2.9 mA/cm² above the band gap of 2.83 eV, of which a film 500 nm thick on a mirror, with no reflection at its front, absorbs 2.0. With only the radiative loss of a perfect absorber with that gap, a film's efficiency would be 4.7%.", "The order of its spins splits polarisations that the given structure makes alike, so the spread of the onsets is unsure, and the birefringence may owe something to that order.", "The remaining notes are on the crystal's structure and ground state.", "Without a U, the gap in r²SCAN of a compound with moments on an open d shell can be several times too narrow.", "The ground state leaves out spin–orbit coupling, which is strong on Ru, and can change or remove the moments, and with them the order and any gap."]}, "run_times": {"this_property": ["HSE06 single point with band energies (72 atoms, 6 k-points, bands at 3 k-points, spin-polarised): 2.7 min on 32 vCPUs (AMD EPYC).", "r²SCAN single point with independent-particle optics (72 atoms, 30 k-points, 727 bands, k·p interpolation between the k-points, spin-polarised): 9.6 min on 16 vCPUs (AMD EPYC).", "r²SCAN single point with independent-particle optics (72 atoms, 30 k-points, 1 k-point for the optics, 256 empty bands, spin-polarised): 7.7 min on 16 vCPUs (AMD EPYC).", "Together these used 6.0 vCPU-hours."]}}